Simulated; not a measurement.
{"formula": "Bi2CdS4", "space_group": "C2/m", "property": "relaxed structure and ground state", "method": {"name": "r²SCAN", "program": "ABINIT 10.8.3", "in_general": "The crystal is relaxed with density functional theory in ABINIT, a plane-wave PAW code, using r²SCAN, a meta-GGA functional, with spin. DFT starts from a learned potential's guess (PET-MAD or PET-OMat) where that lies near the starting structure, and from the starting structure too where the guess goes far. A few collinear magnetic orders are tried wherever a moment survives, and the relaxation keeps the starting symmetry unless such an order lowers it. All this is at 0 K, for perfectly ordered crystals, without zero-point energy, spin–orbit coupling, a Hubbard U or long-range dispersion forces. ABINIT's PAW files are the JTH set, which was made with PBE.", "caveats": ["Spin–orbit coupling, which is left out, may narrow this gap. In our tests on 266 insulators with bismuth, pooled over methods from PBE and r²SCAN to hybrids and G₀W₀, it took 0.45 eV off the gap in the median, and up to 1.7."]}, "structure": {"cell": {"a": 13.153, "b": 3.997, "c": 14.89, "beta": 115.96}, "sites": [["Bi", "4i", 0.2178, 0, 0.3692], ["Bi", "4i", 0.3489, 0, 0.1383], ["Cd", "2a", 0, 0, 0], ["Cd", "2c", 0, 0, 0.5], ["S", "4i", 0.0036, 0, 0.1741], ["S", "4i", 0.1741, 0, 0.6796], ["S", "4i", 0.3352, 0, 0.9575], ["S", "4i", 0.3897, 0, 0.5527]], "relaxed_in": "r²SCAN", "starting_structure": "a calculated one from the Open Quantum Materials Database", "before_relaxation": {"space_group": "C2/m", "cell": {"a": 13.383, "b": 4.022, "c": 14.665, "beta": 116.51}, "sites": [["Bi", "4i", 0.2178, 0, 0.3686], ["Bi", "4i", 0.3482, 0, 0.1395], ["Cd", "2a", 0, 0, 0], ["Cd", "2c", 0, 0, 0.5], ["S", "4i", 0.0026, 0, 0.1753], ["S", "4i", 0.1722, 0, 0.6798], ["S", "4i", 0.332, 0, 0.9537], ["S", "4i", 0.389, 0, 0.5576]]}}, "values": {"volume_Å3_per_atom": 25.14, "density_g_per_cm3": 6.22, "formation_energy_eV_per_atom": -0.538, "band_gap_eV": 1.71, "least_direct_gap_eV": 1.87, "magnetic_order": "none"}, "notes_on_the_results": {"notes": ["Relaxed Bi₂CdS₄: space group C2/m, 14 atoms in the primitive cell, 25.14 Å³ per atom, 6.22 g/cm³", "Neighbours: Bi1 has 6 S at 2.68 to 3.03 Å [BiS₆ octahedron, uneven bonds, angles 85 to 97°]. Bi2 has 5 S (1 at 2.62, 2 at 2.73 and 2 at 2.98 Å) [2 more S at 3.49 Å]. Cd1 and Cd2 have 6 S at 2.57 to 2.81 Å [CdS₆ octahedron, angles 84 to 96°]. S1 has 1 Cd at 2.57 Å and 3 Bi (2 at 2.73 and 1 at 3.03 Å). S2 has 1 Cd at 2.65 Å and 2 Bi at 2.73 Å. S3 has 3 Bi (1 at 2.62 and 2 at 2.98 Å) and 2 Cd at 2.81 Å. S4 has 3 Bi (1 at 2.68 and 2 at 2.96 Å) and 2 Cd at 2.78 Å. The shortest Bi–Cd distance is 3.90 Å, Bi–Bi 4.00 Å and Cd–Cd 4.00 Å.", "Formation energy: −0.538 eV per atom, from rhombohedral Bi (space group R-3m), hcp Cd (space group P6_3/mmc) and orthorhombic S₈ (space group Fddd).", "Magnetism: no moments survive from a start with parallel spins.", "Band gap (r²SCAN): 1.71 eV, indirect, from a point near k = (0.01, 0.17, 0.45) to a point near k = (0.65, 0, 0.03). The least direct gap is 1.87 eV, at a point near k = (0.66, 0, −0.02). Spin–orbit coupling, which is left out, may narrow this gap. In our tests on 266 insulators with bismuth, pooled over methods from PBE and r²SCAN to hybrids and G₀W₀, it took 0.45 eV off the gap in the median, and up to 1.7. Here k is in the reciprocal axes of the conventional cell."]}, "run_times": {"this_calculation": ["The learned potential PET-MAD, first guess at the structure, which DFT may not use (14 atoms): 14 s on 4 vCPUs (AMD EPYC).", "ABINIT, r²SCAN single point (14 atoms, 25 k-points, spin-polarised, light settings): 10 min on 16 vCPUs (AMD EPYC).", "The learned potential PET-OMat, finite-difference Hessian to precondition DFT's relaxation, 2 runs (14 atoms): 9 to 15 s each on 4 vCPUs.", "ABINIT, r²SCAN relaxation, 2 runs (14 atoms): 18 min (25 k-points, 5 steps) and 28 min (80 k-points, 3 steps) on 16 vCPUs (AMD EPYC).", "ABINIT, r²SCAN single point with band energies (14 atoms, 36 k-points, bands at 198 k-points): 23 min on 16 vCPUs (AMD EPYC).", "Together these used 21 vCPU-hours."]}}